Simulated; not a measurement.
{"formula": "Sc4V2Al3C3", "space_group": "C2/c", "property": "orbital make-up of the electronic states", "method": {"name": "r²SCAN, with Löwdin's projections of the states", "program": "our DFT code", "known_error": "In our tests on 61 crystals, our DFT code and VASP agreed within 0.05 eV on a centre and 1 point on a share nine times in ten, but another choice of orbitals often changes a share by 10 to 60% of itself, and typically moves a centre by 0.1 eV, or by 0.3 for an early metal's d and 0.7 for a metal's p."}, "notes": ["Our DFT code projects the states on free atoms' orbitals, made orthogonal by Löwdin's method, and our own script averages over energy, so counts and shares are approximate.", "A shell's centre is the mean energy of the middle 80% of its filled states, over all its element's atoms, and its marks are the means around their 10% and 90% points. Its count includes its share of the bonds, so a formally empty shell has one too.", "Energies are from the Fermi level, and states are counted down to −17 eV. A shell may have gaps between its marks, so its centre is a mean and needn't be a level. Weight in a distant band can pull a mark far out, and the centre too.", "Densities of states are of both spins, and are converged to about 5%, except beside narrow peaks and in dips. Those at the Fermi level are averaged over about 0.1 eV, so beside a steep edge they take in its tail.", "The rest of the states lies in shells that aren't named, such as most elements' outer s, or in no orbital, as between the atoms. Most metals' empty p shells aren't projected on, so their neighbours' counts and shares take in part of that weight.", "The d shell of Sc is wide enough to take in part of the neighbours' states, so its weight in the filled states and at the Fermi level can be too high."], "structure": {"cell": {"a": 9.522, "b": 5.518, "c": 14.218, "beta": 103.44}, "sites": [["Sc", "8f", 0.1157, 0.0731, 0.0924], ["Sc", "8f", 0.2128, 0.0887, 0.4076], ["V", "8f", 0.0634, 0.412, 0.9284], ["Al", "4e", 0, 0.861, 0.25], ["Al", "8f", 0.1392, 0.4446, 0.2481], ["C", "4c", 0.25, 0.25, 0], ["C", "8f", 0.0749, 0.2752, 0.4999]], "relaxed_in": "r²SCAN", "starting_structure": "a calculated one from the Open Quantum Materials Database"}, "values": {"filled_shells": {"Sc 3d": {"electrons_per_atom": 1.8, "centre_eV": -2.16, "lower_mark_eV": null, "upper_mark_eV": -0.4}, "V 3d": {"electrons_per_atom": 3.8, "centre_eV": -2.23, "lower_mark_eV": -5.5, "upper_mark_eV": -0.4}, "Al 3p": {"electrons_per_atom": 2.4, "centre_eV": -2.45, "lower_mark_eV": null, "upper_mark_eV": -0.6}, "C 2p": {"electrons_per_atom": 3.4, "centre_eV": -3.07, "lower_mark_eV": -4.4, "upper_mark_eV": -1.9}}, "states_at_the_fermi_level_per_eV_per_atom": 0.49, "mean_states_per_eV_per_atom_in_ranges_from_the_fermi_level": {"−1.5 to 0 eV": 0.53, "−0.3 to 0 eV": 0.42, "0 to 0.3 eV": 0.51, "0 to 1.5 eV": 0.48}, "shares_at_the_fermi_level_percent": {"Sc 3d": 39, "V 3d": 32, "Al 3p": 17, "C 2p": 5, "the rest": 7}, "states_at_the_fermi_level_per_eV_per_atom_of_its_element": {"Sc 3d": 0.58, "V 3d": 0.93, "Al 3p": 0.33, "C 2p": 0.1}}, "ground_state": {"method": "r²SCAN", "program": "our DFT code", "energy_above_hull_meV_per_atom": 94, "magnetic_order": "none"}, "notes_on_the_results": {"notes": ["Part of Sc 3d lies far down, among the s bands, which pull its lower mark down to −6.8 eV, so that isn't given as a value.", "Part of Al 3p lies far down, among the s bands, which pull its lower mark down to −6.1 eV, so that isn't given as a value.", "Within 1.5 eV of the Fermi level the density of states, per eV and atom and averaged over about 0.1 eV, is highest (1.00) at −0.90 eV. It stays above half of that from −1.13 to −0.48 eV. Within 1.5 eV of the Fermi level it is lowest (0.22) at −1.35 eV."]}, "run_times": {"this_property": ["Our DFT code, r²SCAN single point with density of states (24 atoms, 8×8×8 k-mesh, 14×14×14 k-mesh for the density of states): 4.8 min on 16 vCPUs (AMD EPYC)."]}}